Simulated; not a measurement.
{"formula": "NiHfF6", "space_group": "R-3", "property": "refractive index and optical absorption", "method": {"name": "r²SCAN+U by independent particles, moved to HSE06's gap, without excitons, local fields, phonons or spin–orbit coupling", "program": "dft", "known_error": "We have no test on magnets, and in our tests on 54 other crystals with direct gaps over 1.2 eV, it missed the refractive index measured below the gap by 3% on average."}, "notes": ["In a magnet one shift for all transitions is crude, and those within an ion's own shell, which colour many such crystals, are missing.", "The onsets share the error of HSE06's gap. In our tests on 44 magnetic insulators of 3d metals, HSE06 missed the measured gap, mostly an edge of absorption, by 0.7 eV on average, and was usually too wide.", "The remaining notes are on the crystal's structure and ground state.", "In our tests on five chlorides and bromides, the gap in r²SCAN with a U was up to 1.5 eV too narrow. We have tested no fluoride, whose gap may be several eV too narrow.", "r²SCAN+U can choose the wrong magnetic order, or give one to a crystal that really has none."], "caution": "Some of these results are doubtful; see the notes after them.", "values": {"refractive_index_at_long_wavelengths": 1.5, "electronic_permittivity": 2.24, "refractive_index_at_589_nm": 1.51, "refractive_index_at_589_nm_by_polarisation": {"across c": 1.5, "along c": 1.51}, "birefringence_at_long_wavelengths": 0.003, "birefringence_at_589_nm": 0.004, "abbe_number": 76, "onset_of_direct_absorption_at_1_per_μm_eV": 6.72, "onset_above_band_gap_eV": 0.11, "onset_of_direct_absorption_at_10_per_μm_eV": 7.16, "direct_absorption_at_589_nm_per_μm": 0, "efficiency_of_an_ideal_solar_cell_0.5_μm_thick_by_direct_absorption_percent": 0.0}, "structure": {"cell": {"a": 5.307, "c": 13.925}, "sites": [["Ni", "3a", 0, 0, 0], ["Hf", "3b", 0, 0, 0.5], ["F", "18f", -0.0011, 0.3951, 0.2498]], "relaxed_in": "r²SCAN+U (U = 2.4 eV on Ni)", "starting_structure": "a calculated one, made by putting other elements into a structure from the Materials Project or the Crystallography Open Database and relaxing it with the learned potential PET-OMat"}, "ground_state": {"method": "r²SCAN+U", "program": "dft", "energy_above_hull_meV_per_atom": 13, "magnetic_order": "antiferromagnetic"}, "notes_on_the_results": {"notes": ["Every transition is moved up by 1.09 eV, which makes the least direct gap 6.62 eV, as in HSE06. That is also its band gap, to within 0.02 eV.", "The transition across r²SCAN+U's least direct gap is forbidden or nearly so: its Kane energy 2|p|²/m is under 0.01 eV. No transition at that point up to 3.0 eV higher has a mean Kane energy of 1 eV.", "Some polarisation reaches 1 per μm at 6.68 eV, but from 6.80 to 7.08 eV none does, and only at 7.11 eV do they all. By axis, it is first reached at 7.09 eV across c and 6.68 eV along c. In between, the strongest absorption falls back to 0.00 per μm, at 6.97 eV.", "Up to 14 eV, the mean ε₂, smoothed, has 5 peaks, of which the lowest in energy and the most prominent are 0.35 at 7.2 eV, 1.1 at 8.8 eV, 0.92 at 9.2 eV and 5.0 at 10.2 eV.", "A weaker band lies below the main absorption, and the onset at 1 per μm may be either's."]}, "run_times": {"this_property": ["HSE06 single point with band energies (16 atoms, 24 k-points, bands at 6 k-points, spin-polarised): 45 s on 16 vCPUs (AMD EPYC).", "r²SCAN+U single point with independent-particle optics, 2 runs (16 atoms, 256 k-points, spin-polarised): 57 s (1 k-point for the optics, 54 empty bands) and 87 min (72 empty bands) on 16 vCPUs (AMD EPYC).", "Together these used 24 vCPU-hours."]}}